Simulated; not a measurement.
{"formula": "Cs3NaPu2Br9", "space_group": "P-3m1", "property": "magnetic ground state among collinear orders", "method": {"name": "r²SCAN+U (U = 1 eV on Pu)", "program": "dft", "known_error": "Our tests don't give its error for the magnetic order of a compound of Np or Pu, and it can choose the wrong order, or give one to a crystal that really has none."}, "notes": ["The moments are spins alone, and a site's is that within a sphere whose radius is about 0.4 of its atom's shortest bond.", "The values with spin–orbit coupling rest on a further run, with no atom moved and the spins started along c. All the others leave it out. A small change in an actinide's spin doesn't show that the coupling matters little.", "The polarisation is averaged over about 0.1 eV.", "In our tests, r²SCAN+U put plutonium's dihalides, Pu₂Cl₅ and Pu₂Br₅ 40 to 110 meV per atom below mixtures of the metal and the trihalide. That is doubtful, since a study of the phase diagram of Pu and PuCl₃ found no lower chloride (Los Alamos report LADC-5728).", "The moments on plutonium are the spins alone, without the orbital moment, which opposes the spin and is usually as large or larger. The real moments on plutonium, and their order, may be quite different, and in many such metals they vanish. With five 5f electrons plutonium's real moment is about 1 μB at most, and with six it is zero, so a larger spin here doesn't mean a larger real moment."], "caution": "Some of these results are doubtful; see the notes after them.", "structure": {"cell": {"a": 8.216, "c": 10.096}, "sites": [["Cs", "1a", 0, 0, 0], ["Cs", "2d", "1/3", "2/3", 0.3496], ["Na", "1b", 0, 0, 0.5], ["Pu", "2d", "1/3", "2/3", 0.8233], ["Br", "3e", 0.5, 0, 0], ["Br", "6i", 0.1643, 0.8357, 0.6675]], "relaxed_in": "r²SCAN+U (U = 1 eV on Pu)", "starting_structure": "a calculated one from the Alexandria database"}, "values": {"magnetic_order": "ferromagnetic", "kind_of_order_is_decided_in_this_method": false, "net_moment_μB_per_formula_unit": 11.0, "magnetisation_T": 0.22, "site_moments_μB": {"Pu": 5.17}, "spin_polarisation_at_fermi_level_percent": 100, "whole_band_gap_of_the_insulating_spin_eV": 5.02, "with_spin_orbit": {"sizes_of_spin_moments_μB": {"Pu": 5.01}, "net_spin_moment_μB_per_formula_unit": 10.72}, "without_it_on_the_same_k_points": {"sizes_of_spin_moments_μB": {"Pu": 5.17}, "net_spin_moment_μB_per_formula_unit": 11.0}, "list_of_orders": [{"order": "spins opposed in 1/3 of the Pu–Pu pairs at 5.94 Å and none at 8.05 Å", "energy_meV_per_magnetic_atom": -0.1}, {"order": "spins opposed in 1/3 of the Pu–Pu pairs at 5.94 Å and all at 8.05 Å", "energy_meV_per_magnetic_atom": 0.0}, {"order": "parallel spins", "energy_meV_per_magnetic_atom": 0}, {"order": "spins opposed in none of the Pu–Pu pairs at 5.94 Å and all at 8.05 Å", "energy_meV_per_magnetic_atom": 0.2}, {"order": "spins opposed in all of the Pu–Pu pairs at 5.94 Å and none at 8.05 Å", "energy_meV_per_magnetic_atom": 29}]}, "ground_state": {"method": "r²SCAN+U", "program": "dft", "energy_above_hull_meV_per_atom": 0}, "notes_on_the_results": {"notes": ["By their coarse meshes of k-points, the list's energies can be several meV off.", "The lowest calculated mixture of competing phases rests on the fitted energy of Pu, with which that metal's compounds can be off by 1 eV for each of its atoms. Alloys and other metal-rich compounds of Pu are left out in r²SCAN+U, and one of them might lower the mixture.", "The magnetic order is undecided, since the lowest states are too close to rank with confidence. One of them has opposed spins and no net moment, and the values are for another. The pairs that Br bridges at over 140° are Pu–Br–Pu at 5.94 Å (180°).", "No state is clearly lower than this one, of those found from 12 collinear starts. The list's distances and energies, per Pu, are from rougher runs with fewer k-points, on the structure relaxed from parallel spins. With the full k-points, and relaxed only where that promised a gain, the best other state lies 0.1 meV per Pu lower. That is so slight that parallel spins are shown by convention. The list leaves out further states, from +8.9 up.", "An order of the f orbitals strains the crystal by up to 0.4% and shifts atoms by up to 0.03 Å, which is averaged out in the structure that is given.", "The electrons with a U may settle in several states, and this is the lowest that a search found in this cell. The orbitals with a U have less symmetry than the starting structure, and the atoms were free to follow. A run that starts from free atoms' orbitals, with high parallel spins, ends instead in another metallic state. That lies 22 meV per atom above the lowest state that a search of the orbitals finds, with both on a starting guess that a learned potential had relaxed and DFT hadn't.", "The ground state's Fermi level lies about 0.1 eV above a gap of about 0.9 eV, with 1 electron between them for every 15 atoms, and about 0.1 eV below a gap of about 0.6 eV, with 1 hole between them for every 15 atoms. It is a half-metal, with its gap in the minority spin.", "The crystal comes out as a metal with its U, which suits insulators: a U favours moments, and an order of charges or orbitals that would open a gap can be missed."]}}